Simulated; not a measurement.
{"fragment": "H", "formula": "H", "covered_by": "C*, 4 in the cell, or 3.9 a nm²", "face": "Ir(111)", "about": "Part of a network of reactions for the thermal atomic layer deposition of Ir on itself. The slab was cut from the crystal at rev-vdW-DF2's lattice (a = 3.859 Å), and is 11.1 Å thick, with its lowest 67% of atoms held. In rev-vdW-DF2's tests of this slab with Cl, CO and an adatom, a finer k-mesh than the energies' moved an energy of adsorption by up to 0.02 eV (1.0%), a wider cell (where the site was the same) by 0.05 eV (2.3%), and more held layers by 0.06 eV (2.9%), where the percentages are of those energies' mean size.", "method": "Plane-wave PAW DFT in our DFT code. rev-vdW-DF2 made the structures and vibrations, from starts that learned potentials proposed, and r²SCAN+rVV10, optB88-vdW and RPBE are single points on those structures. optB88-vdW is close kin to rev-vdW-DF2, so their agreement shows little. RPBE has no dispersion, so it binds large fragments too weakly, to the slab and to each other. A star marks what is adsorbed. Energies are electronic, with no zero-point energy unless they say so. PET-MAD ran with D3 dispersion. The slab is Ir96, with its lowest 64 atoms held, in a cell of 1.03 nm² by 25 Å, with a dipole correction. Its k-mesh is 2×2 shifted for structures and 3×3 shifted for energies, which are extrapolated from a Gaussian smearing of 0.2 eV. Each energy had a search for lower electronic states. rev-vdW-DF2's also tested for a magnet, and the other methods have spin only where it found one. In a bond or a structure the slab's atoms are marked (s) and the layer's (l), and z is from the slab's highest atom under the layer alone. Atoms count as bonded within 1.22 times the sum of their covalent radii plus 0.1 Å, and hollows of different stacking aren't told apart. Wavenumbers are with the slab held still, so by the reduced mass the stretch of a bond to one of its atoms is too low, by up to about half where that atom is much the lighter. The layer is held still too, so the stretch of a heavy atom's bond to one of its light atoms can be several times too low. The layer's copies are spectators, and whatever the equation names is added to them. Every structure has that same count, which stay whole on the slab but are arranged anew, and its energy is taken against the layer alone, as its own search arranged it, which needn't be the lowest way. What is added can squeeze the spectators into the rest of a small cell, which can cost more than on a wide face at this coverage. Only a metal atom that is added, bare or in a complex, may bond to spectators, and not if one of its ligands is their like. Any other bond to one counts as another species, and so as another step. Whether such a layer would form, or last at a process's temperature, isn't tested here.", "the_layer_alone_in_rev-vdW-DF2": {"copies_by_their_bonds": {"C to 3 Ir": 4}}, "known_errors": ["Against 9 binding energies of H, O and small molecules on Ru, Rh and Ir, derived from measurements, the mean absolute error was 0.33 eV (29% of the mean size) in rev-vdW-DF2, 0.49 (43%) in r²SCAN+rVV10, 0.33 (29%) in optB88-vdW and 0.29 (25%) in RPBE. In rev-vdW-DF2, all of them were too strong. RPBE's error is mostly that of NH₃ and two alkanes, which it binds too weakly or not at all. In rev-vdW-DF2, 7 differences between them of over 0.2 eV (0.61 on average) were 25% off, and 100% had the right sign. So rev-vdW-DF2 missed our pass mark (0.2 eV and 25%, with differences under 50% off and 85% right in sign). Trends between faces are barely tested. No measured case had a halogen, a precursor or a large ligand, or was on Mo or a compound.", "That check is of clean faces. Among spectators only two values were checked, water's binding among O on Ru and CO's barrier to burning among O on Rh (with 0.44 of a layer, against the measured 0.5), and the mean absolute error was 0.18 eV (20% of the mean size) in rev-vdW-DF2, 0.33 (37%) in r²SCAN+rVV10, 0.18 (21%) in optB88-vdW and 0.27 (30%) in RPBE. These are too few for a pass.", "A lower arrangement may exist. A fragment that is no step's reactant has seldom had such a start.", "Of 161 random states and tops on covered faces, a search twice as long from another seed found one lower by over 0.1 eV for 29 (18%), by 1.12 eV at most, and only a higher one for 25. It found one for 1 of the 2 that had none.", "In 14 random cases with no spin in the narrower cells, VASP's r²SCAN+rVV10 gave the saddles' heights over their two ends within 0.008 eV of this program's on average (1.0% of their mean size), and 0.04 eV at worst."], "search": "The learned potential PET-MAD relaxed 56 starts, and then 32 changes to the lowest. Another learned potential relaxed the lowest again. DFT relaxed 5 of the proposed structures.", "reaction": "0.5 H2(g) → H*", "its_energy_eV": {"covered": {"rev-vdW-DF2": -0.38, "r²SCAN+rVV10": -0.5, "optB88-vdW": -0.35, "RPBE": -0.22, "range": "0.28 eV, 77% of their mean size (0.15 eV without RPBE)", "signs": "agree"}, "clean": {"rev-vdW-DF2": -0.5, "r²SCAN+rVV10": -0.62, "optB88-vdW": -0.47, "RPBE": -0.37}}, "rise_from_the_clean_face_eV": {"rev-vdW-DF2": 0.12, "r²SCAN+rVV10": 0.12, "optB88-vdW": 0.12, "RPBE": 0.16, "range": "0.04 eV, 31% of their mean size (0.00 eV without RPBE)", "signs": "agree"}, "in_rev-vdW-DF2": {"bonded": "H to 1 Ir", "bonded_on_the_clean_face": "H to 1 Ir", "bonds_to_the_slab_Å": {"H1–Ir(s)": [1.6]}, "bader_charge_e": -0.05, "work_function_eV": {"the_layer_alone": 5.92, "with_it": 5.91}, "wavenumbers_cm-1": "474 492 2128", "to_the_nearest_spectators_Å": ["H1–C(l) 3.19", "H1–C(l) 3.21", "H1–C(l) 4.20"], "structure_Å": "H1 0.00 0.00 1.57; Ir(s) -0.05 -0.01 -0.03; C(l) 2.73 -1.57 1.05; C(l) -0.01 3.17 1.04; C(l) -1.38 -3.93 1.05"}, "run_times": ["a search for a fragment's layers with the learned potential PET-MAD (116 atoms): 1,825 s on 16 vCPUs (AMD EPYC).", "anneals by molecular dynamics, and relaxations with a learned potential, and not DFT (100 atoms): 67 s on one shared H100.", "relaxations with a learned potential, and not DFT, 2 runs (100 to 101 atoms): 1 to 2 s each on one shared H100.", "rev-vdW-DF2 relaxation of a slab in our DFT code, 10 runs (100 to 101 atoms): 61 to 257 s each on 16 vCPUs (AMD EPYC, Intel Xeon).", "rev-vdW-DF2 single point on a slab in our DFT code, with a search for lower electronic states, 6 runs (100 to 101 atoms): 78 to 938 s each on 16 vCPUs (AMD EPYC, Intel Xeon).", "a search for a fragment's poses with the learned potential PET-MAD (97 atoms): 74 s on 16 vCPUs (Intel Xeon).", "a search for a fragment's poses among spectators with the learned potential PET-MAD (101 atoms): 124 s on 16 vCPUs (AMD EPYC).", "r²SCAN+rVV10 single point on a slab in our DFT code, with a search for lower electronic states, 3 runs (100 to 101 atoms): 206 to 496 s each on 16 vCPUs (AMD EPYC, Intel Xeon).", "optB88-vdW single point on a slab in our DFT code, with a search for lower electronic states, 3 runs (100 to 101 atoms): 105 to 152 s each on 16 vCPUs (AMD EPYC, Intel Xeon).", "RPBE single point on a slab in our DFT code, with a search for lower electronic states, 3 runs (100 to 101 atoms): 63 to 187 s each on 16 vCPUs (Intel Xeon).", "rev-vdW-DF2 force constants of an adsorbate by finite differences in our DFT code (101 atoms): 434 s on 16 vCPUs (Intel Xeon)."]}